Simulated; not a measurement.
{"material": "ZrO2 with Al on 6.25% of the cation sites and compensating vacancies on 1.56% of the O sites, with the dopants in quasi-random arrangement 3, stress-free", "series": ["ZrO2 with 2 Al on cation sites and 1 anion vacancy, in a cell of 32 formula units, stress-free: the dopants' arrangement changes", "ZrO2 with 2 X on cation sites and 1 anion vacancy, in a cell of 32 formula units, with the dopants in quasi-random arrangement 3, stress-free: the element X changes", "ZrO2 with 2n Al on cation sites and n anion vacancies, in a cell of 32 formula units, with the dopants in quasi-random arrangement 3, stress-free: the number n changes"], "method": "Plane-wave PAW DFT in our DFT code, with static nuclei, in a neutral periodic cell of 32 formula units, Zr30Al2O63. Structures were searched with the learned potential PET-MAD, which also proposed the steps, and relaxed on r²SCAN+rVV10's forces at the k-point (¼, ¼, ¼). Values in r²SCAN, PBEsol and LDA are each relaxed again in that functional, on its own lattice, and HSE06's are single points on the r²SCAN+rVV10 structures. Energies, gaps and charges are taken on four k-points that include Γ, after a search for lower electronic states, which also tries spin in the main method, and in the others if the gap is narrow. A gap is between the last filled and the first empty level there, a defect's included. The smooth cutoff is centred at 570 eV, or 510 eV in HSE06. The cell's edges are free and its angles held. The polar phase's long axis is a, its polar and spacer layers alternate along b, and its polar axis is c. Space groups are those of the pure oxides. The starting state was tested for a plateau by relaxing its atoms further, towards 0.001 eV/Å, and then its cell if they moved, and any fall of over 0.5 meV per formula unit was kept. The reversed states and any minimum on a route weren't tested so. The cations are in one fixed quasi-random arrangement. Coordinations are Hoppe's effective ones, with their weighted bond lengths. The dopants' and vacancies' sites aren't searched again in the reversed state, so it can differ in energy. Uniform reversal is a climbing elastic band on which the rows of anions along c are held in step, as is the ions' net shift along a and b. The atoms are otherwise free. A barrier is its top over the starting state. That top wasn't tested for a second unstable direction, so a lower way may lie beside it. The polarisation is half the charge that a reversal moves along c, by Berry phases. Those phases, and the images' and the reversed state's energies, are at (¼, ¼, ¼). The steepest slope is the field along c at which the band's own path would run downhill throughout. Nothing is relaxed in a field, so it only estimates the intrinsic coercive field. Real films switch by nuclei and moving walls, at lower fields. The free path holds no atoms, and its barrier depends on the cell's size. It was searched with PET-MAD, on which its way between the saddles rests. The other methods have only the saddle that is highest in the main one.", "known_errors": ["The checks against measurements give mean differences, for r²SCAN+rVV10 unless another method is named. Our marks were set beforehand. A value's is in brackets, and changes between compositions or stresses have to be within 50% of their size, with 80% going the right way.", "The polarisation by the tetragonal route, against spontaneous ones inferred from Y-doped HfO2 films: 12% off on 3 values (mark 20%). This met our marks.", "That polarisation, against √3 times the remanent one of (111) HfO2 films with Ce, Y or Zr: 2.1 times as large on 5 values (mark 20%); the changes are 46% off; 2 of 2 go the right way. This missed our marks. A remanent value counts only the part of a film that is polar and switches.", "The steepest slope of a uniform reversal's energy against its polarisation, on the route where it's least, against the coercive fields along c of (111) HfO2 films with Ce, Y or Zr: 7.7 times as large on 5 values (mark 50%). This missed our marks. Films switch by nuclei and moving walls.", "Barriers have no measured values. Other dopants weren't checked, nor the effects of vacancies or strain.", "VASP's r²SCAN+rVV10 differs by 4% on 22 barriers (of 74 meV per formula unit on average).", "In undoped crystals, on 24 barriers (of 106 meV per formula unit on average), the differences from the RPA are 5% for r²SCAN+rVV10, 7% for r²SCAN, 5% for PBEsol, 9% for LDA and 12% for HSE06.", "The free path is searched twice, the second time harder, and the lower sound one is kept. ", "Our DFT code warns that the Berry phases' mesh is coarse, but 2×2×4 k-points changed 15 polarisations by 0.3% at most.", "Another quasi-random arrangement of the dopants changed 48 uniform barriers by 11% on average, and 37 meV per formula unit at most."], "starting_state": {"r²SCAN+rVV10": {"a_b_c_A": [5.263, 5.037, 5.076], "volume_per_cation_site_A3": 33.64, "by_element": {"Al": {"coordination": 5.2, "bond_A": 1.927, "bader_charge_e": 2.59}, "Zr": {"coordination": 6.5, "bond_A": 2.137, "bader_charge_e": 2.69}, "O": {"coordination": 3.3, "bond_A": 2.12, "bader_charge_e": -1.36}}, "mean_anion_shifts_from_fluorite_A": {"tetragonal_along_a": 0.357, "polar_along_c": 0.232, "antipolar_along_c": 0.247}}, "gap_eV": {"r²SCAN+rVV10": 4.07, "HSE06": 5.2}}, "uniform_reversal": {"by the tetragonal structure": {"motion": "The threefold oxygens go back through their fluorite sites, and the same layers end polar.", "no_band_to_a_reversed_state": "In r²SCAN+rVV10 the reversed state relaxed to a structure nearer to the tetragonal phase. It ended 0.17 Å rms from the pure tetragonal phase, with 0 atoms over 0.7 Å from its sites, and 7% of the way to the antipolar phase.", "barrier_to_the_tetragonal_phase_meV_per_formula_unit": {"r²SCAN+rVV10": 11.0, "HSE06": 11.1}, "r²SCAN+rVV10": {"tetragonal_minimum": "yes", "anions'_mean_travel_against_the_cations_A": 0.221, "effective_charge_of_an_anion_over_that_travel_e": -1.96, "images": {"charge_switched_uC_per_cm2": [0.0, 5.8, 11.5, 17.1, 24.5, 31.9, 40.5], "energy_meV_per_formula_unit": [0.0, 3.2, 8.8, 11.0, 6.2, -4.1, -10.0], "largest_force_left_eV_per_A": 0.03}}, "top": {"r²SCAN+rVV10": {"a_b_c_A": [5.242, 5.06, 5.077], "volume_per_cation_site_A3": 33.67, "by_element": {"Al": {"coordination": 4.3, "bond_A": 1.87, "bader_charge_e": 2.59}, "Zr": {"coordination": 6.3, "bond_A": 2.13, "bader_charge_e": 2.69}, "O": {"coordination": 3.1, "bond_A": 2.108, "bader_charge_e": -1.36}}, "mean_anion_shifts_from_fluorite_A": {"tetragonal_along_a": 0.327, "polar_along_c": 0.134, "antipolar_along_c": 0.131}}, "gap_eV": {"r²SCAN+rVV10": 4.24, "HSE06": 5.36}}}, "with the layers changing roles": {"motion": "The spacer layers turn polar as the polar ones turn into spacers. Halfway is the Pbcn structure, or the tetragonal one where the antipolar shift vanishes.", "barrier_meV_per_formula_unit": {"r²SCAN+rVV10": 18.5, "r²SCAN": 16.9, "PBEsol": 21.4, "LDA": 21.1, "HSE06": 18.3}, "polarisation_uC_per_cm2": {"r²SCAN+rVV10": 42.0, "r²SCAN": 39.3, "PBEsol": 43.8, "LDA": 46.0}, "steepest_slope_as_a_field_there_and_back_MV_per_cm": {"r²SCAN+rVV10": [5.0, 4.4], "r²SCAN": [4.3, 3.4], "PBEsol": [5.2, 4.3], "LDA": [7.8, 7.1]}, "reversed_state's_energy_meV_per_formula_unit": {"r²SCAN+rVV10": 11.4, "r²SCAN": 10.8, "PBEsol": 12.7, "LDA": 14.6}, "antipolar_shift_near_halfway_A": {"r²SCAN+rVV10": 0.03, "r²SCAN": 0.02, "PBEsol": 0.02, "LDA": 0.02}, "r²SCAN+rVV10": {"anions'_mean_travel_against_the_cations_A": 0.455, "effective_charge_of_an_anion_over_that_travel_e": -1.97, "images": {"charge_switched_uC_per_cm2": [0.0, 4.7, 9.6, 14.6, 20.0, 25.6, 32.0, 39.6, 49.8, 56.6, 62.8, 68.5, 74.0, 79.1, 83.9], "energy_meV_per_formula_unit": [0.0, 2.0, 6.4, 10.8, 12.6, 10.6, 5.6, 0.2, 4.3, 11.0, 16.7, 18.5, 16.6, 13.2, 11.4], "largest_force_left_eV_per_A": 0.07}}, "top": {"r²SCAN+rVV10": {"a_b_c_A": [5.25, 5.061, 5.074], "volume_per_cation_site_A3": 33.7, "by_element": {"Al": {"coordination": 4.6, "bond_A": 1.886, "bader_charge_e": 2.59}, "Zr": {"coordination": 6.2, "bond_A": 2.128, "bader_charge_e": 2.69}, "O": {"coordination": 3.1, "bond_A": 2.109, "bader_charge_e": -1.36}}, "mean_anion_shifts_from_fluorite_A": {"tetragonal_along_a": 0.332, "polar_along_c": -0.134, "antipolar_along_c": 0.141}}, "gap_eV": {"r²SCAN+rVV10": 4.19, "HSE06": 5.31}}}, "across the cation planes": {"motion": "The threefold oxygens go on through a plane of cations, by the Pbcm structure. That moves charge the opposite way to the other two routes.", "barrier_meV_per_formula_unit": {"r²SCAN+rVV10": 120.3, "r²SCAN": 134.7, "PBEsol": 123.7, "LDA": 117.8, "HSE06": 154.6}, "polarisation_uC_per_cm2": {"r²SCAN+rVV10": 74.3, "r²SCAN": 76.1, "PBEsol": 73.0, "LDA": 72.6}, "steepest_slope_as_a_field_there_and_back_MV_per_cm": {"r²SCAN+rVV10": [13.2, 13.3], "r²SCAN": [13.9, 13.9], "PBEsol": [13.4, 13.4], "LDA": [14.0, 14.1]}, "reversed_state's_energy_meV_per_formula_unit": {"r²SCAN+rVV10": 0.0, "r²SCAN": 0.0, "PBEsol": 0.0, "LDA": 0.0}, "r²SCAN+rVV10": {"anions'_mean_travel_against_the_cations_A": 0.785, "effective_charge_of_an_anion_over_that_travel_e": -2.02, "images": {"charge_switched_uC_per_cm2": [0.0, 8.3, 19.6, 33.5, 52.1, 74.3, 96.5, 115.0, 128.9, 140.3, 148.5], "energy_meV_per_formula_unit": [0.0, 6.9, 36.1, 66.7, 101.3, 120.0, 101.2, 66.7, 36.0, 6.9, 0.0], "largest_force_left_eV_per_A": 0.05}}, "top": {"r²SCAN+rVV10": {"a_b_c_A": [5.26, 4.973, 4.996], "volume_per_cation_site_A3": 32.67, "by_element": {"Al": {"coordination": 5.2, "bond_A": 1.922, "bader_charge_e": 2.59}, "Zr": {"coordination": 6.2, "bond_A": 2.128, "bader_charge_e": 2.67}, "O": {"coordination": 3.1, "bond_A": 2.099, "bader_charge_e": -1.35}}, "mean_anion_shifts_from_fluorite_A": {"tetragonal_along_a": 0.368, "polar_along_c": 0.615, "antipolar_along_c": 0.615}}, "gap_eV": {"r²SCAN+rVV10": 3.65, "HSE06": 4.8}}}}, "easiest_uniform_route": {"r²SCAN+rVV10": "with the layers changing roles", "r²SCAN": "with the layers changing roles", "PBEsol": "with the layers changing roles", "HSE06": "with the layers changing roles"}, "lowest_free_path_found": {"search": "PET-MAD relaxed 8 paths, towards 2 reversed states. The one that was kept, by its r²SCAN+rVV10 top, began as the route with the layers changing roles, taken as a moving front. It has 2 high summits in PET-MAD, of which r²SCAN+rVV10 refined 1.", "barrier_meV_per_formula_unit": {"r²SCAN+rVV10": 13.7, "r²SCAN": 12.1, "PBEsol": 16.6, "LDA": 18.0, "HSE06": 12.1}, "r²SCAN+rVV10": {"barrier_eV_per_cell": 0.44, "barrier_over_the_lowest_uniform_one": 0.74, "rows_of_oxygen_at_the_top": {"under a fifth of the way": 0, "on their way": 4, "over four fifths of the way": 12}}, "top": {"r²SCAN+rVV10": {"a_b_c_A": [5.264, 5.058, 5.074], "volume_per_cation_site_A3": 33.78, "by_element": {"Al": {"coordination": 4.2, "bond_A": 1.854, "bader_charge_e": 2.59}, "Zr": {"coordination": 6.3, "bond_A": 2.131, "bader_charge_e": 2.69}, "O": {"coordination": 3.1, "bond_A": 2.108, "bader_charge_e": -1.36}}, "mean_anion_shifts_from_fluorite_A": {"tetragonal_along_a": 0.351, "polar_along_c": -0.171, "antipolar_along_c": 0.178}}, "gap_eV": {"r²SCAN+rVV10": 4.13, "HSE06": 5.24}}}, "changes": {"from": "ZrO2 with Al on 6.25% of the cation sites and compensating vacancies on 1.56% of the O sites, stress-free", "the barrier to uniform reversal with the layers changing roles, in meV per formula unit": {"r²SCAN+rVV10": -7.9, "r²SCAN": -7.8, "PBEsol": -6.3, "HSE06": -6.7, "methods_agree_on_the_sign": "yes among these, but there is no value in LDA", "note": "The other case's record lists a doubt on this."}, "the barrier to uniform reversal across the cation planes, in meV per formula unit": {"r²SCAN+rVV10": -6.3, "r²SCAN": -5.0, "PBEsol": -2.8, "LDA": -4.3, "HSE06": -3.4, "methods_agree_on_the_sign": "yes"}, "the barrier on the lowest free path found, in meV per formula unit": {"r²SCAN+rVV10": -10.2, "r²SCAN": -10.0, "PBEsol": -7.8, "LDA": -8.4, "HSE06": -10.0, "methods_agree_on_the_sign": "yes"}, "the polarisation that reverses across the cation planes, in μC/cm²": {"r²SCAN+rVV10": 0.5, "r²SCAN": 0.9, "PBEsol": 0.8, "LDA": 0.3, "methods_agree_on_the_sign": "too close to tell"}}, "r²SCAN+rVV10_structure_at_the_top_with_the_layers_changing_roles": {"cell_A": [[10.5, 0.0, 0.0], [0.0, 10.122, 0.0], [0.0, 0.0, 10.147]], "fractional_positions": {"Al": "0.0131 0.0075 0.0170; 0.2697 0.2573 0.5113", "Zr": "0.0083 0.9994 0.5261; 0.9909 0.2399 0.2663; 0.9920 0.2524 0.7797; 0.0132 0.4977 0.0272; 0.0031 0.4913 0.5246; 0.9949 0.7558 0.2656; 0.9817 0.7565 0.7720; 0.2428 0.0053 0.2715; 0.2561 0.0267 0.7434; 0.2586 0.2603 0.0309; 0.2353 0.4858 0.2903; 0.2427 0.4930 0.7639; 0.2569 0.7451 0.0287; 0.2589 0.7518 0.5201; 0.5022 0.9926 0.0260; 0.5128 0.9882 0.5275; 0.4906 0.2533 0.2794; 0.4870 0.2565 0.7780; 0.5113 0.4935 0.0277; 0.5095 0.4952 0.5231; 0.4895 0.7534 0.2752; 0.4819 0.7545 0.7801; 0.7406 0.9916 0.2738; 0.7396 0.9946 0.7803; 0.7577 0.2490 0.0258; 0.7578 0.2513 0.5250; 0.7458 0.4920 0.2751; 0.7385 0.4952 0.7760; 0.7578 0.7541 0.0283; 0.7607 0.7522 0.5250", "O": "0.1592 0.1190 0.1263; 0.0761 0.0905 0.3618; 0.1705 0.1354 0.6044; 0.0862 0.0882 0.8713; 0.1064 0.3697 0.1571; 0.1485 0.3533 0.4185; 0.0880 0.3883 0.6701; 0.1450 0.3720 0.9049; 0.1645 0.6114 0.1375; 0.0821 0.6004 0.3724; 0.1601 0.6177 0.6241; 0.0896 0.6418 0.8926; 0.0970 0.8708 0.1031; 0.1484 0.8560 0.3844; 0.1107 0.8826 0.6652; 0.4108 0.1396 0.1262; 0.3274 0.1477 0.3782; 0.4135 0.1235 0.6355; 0.3306 0.1545 0.8738; 0.3573 0.3884 0.1534; 0.3925 0.3799 0.4037; 0.3401 0.3642 0.6449; 0.3938 0.3925 0.8972; 0.4161 0.6471 0.1148; 0.3373 0.6370 0.3750; 0.4106 0.6300 0.6297; 0.3284 0.6461 0.8691; 0.3511 0.8826 0.1495; 0.3959 0.8845 0.3967; 0.3582 0.8779 0.6435; 0.3746 0.8905 0.8964; 0.6632 0.1020 0.1210; 0.5806 0.1037 0.3732; 0.6694 0.0996 0.6205; 0.5779 0.1035 0.8720; 0.6063 0.3596 0.1487; 0.6446 0.3619 0.3975; 0.5990 0.3604 0.6468; 0.6425 0.3626 0.8990; 0.6671 0.6026 0.1206; 0.5836 0.6024 0.3678; 0.6678 0.5998 0.6161; 0.5801 0.6048 0.8693; 0.6008 0.8626 0.1468; 0.6449 0.8603 0.3971; 0.6063 0.8556 0.6495; 0.6381 0.8630 0.9004; 0.9165 0.1248 0.1107; 0.8331 0.1374 0.3715; 0.9201 0.1447 0.6215; 0.8267 0.1528 0.8620; 0.8572 0.3731 0.1485; 0.8959 0.3770 0.3955; 0.8477 0.3821 0.6476; 0.8959 0.3919 0.8987; 0.9118 0.6325 0.1250; 0.8370 0.6383 0.3735; 0.9126 0.6420 0.6252; 0.8298 0.6502 0.8681; 0.8478 0.8669 0.1622; 0.8997 0.8791 0.4029; 0.8551 0.8856 0.6504; 0.9055 0.8964 0.9081"}}, "run_times": ["tighter r²SCAN+rVV10 relaxations of the phases in our DFT code, 4 runs (95 atoms): 38 to 123 s each on 8 vCPUs (AMD EPYC, Intel Xeon).", "one route's r²SCAN+rVV10 relaxations and elastic bands in our DFT code, with starts and steps from PET-MAD, 3 runs (95 atoms): 336 to 854 s each on 16 vCPUs (AMD EPYC).", "a search for paths with PET-MAD, and its r²SCAN+rVV10 saddles in our DFT code, 2 runs (95 atoms): 597 to 1,120 s each on 16 vCPUs (Intel Xeon).", "r²SCAN+rVV10 single points in our DFT code, with a search for lower electronic states and Bader charges (95 atoms): 3,709 s on 8 vCPUs (Intel Xeon).", "the phases, bands and saddle relaxed again in r²SCAN, in our DFT code, with steps from PET-MAD (95 atoms): 1,720 s on 8 vCPUs (AMD EPYC).", "tighter r²SCAN relaxations of the phases in our DFT code (95 atoms): 187 s on 8 vCPUs (Intel Xeon).", "r²SCAN single points in our DFT code, with a search for lower electronic states (95 atoms): 633 s on 8 vCPUs (Intel Xeon).", "the phases, bands and saddle relaxed again in PBEsol, in our DFT code, with steps from PET-MAD (95 atoms): 1,855 s on 8 vCPUs (Intel Xeon).", "tighter PBEsol relaxations of the phases in our DFT code (95 atoms): 87 s on 8 vCPUs (AMD EPYC).", "PBEsol single points in our DFT code, with a search for lower electronic states (95 atoms): 117 s on 8 vCPUs (AMD EPYC).", "the phases, bands and saddle relaxed again in LDA, in our DFT code, with steps from PET-MAD (95 atoms): 851 s on 8 vCPUs (Intel Xeon).", "tighter LDA relaxations of the phases in our DFT code (95 atoms): 277 s on 8 vCPUs (Intel Xeon).", "LDA single points in our DFT code, with a search for lower electronic states (95 atoms): 292 s on 8 vCPUs (Intel Xeon).", "HSE06 single points in our DFT code, with a search for lower electronic states (95 atoms): 1,203 s on 16 vCPUs (AMD EPYC).", "r²SCAN+rVV10 single points in our DFT code, with a search for lower electronic states and Berry phases (95 atoms): 553 s on 16 vCPUs (AMD EPYC).", "r²SCAN single points in our DFT code, with a search for lower electronic states and Berry phases (95 atoms): 1,746 s on 8 vCPUs (Intel Xeon).", "PBEsol single points in our DFT code, with a search for lower electronic states and Berry phases (95 atoms): 861 s on 8 vCPUs (Intel Xeon).", "LDA single points in our DFT code, with a search for lower electronic states and Berry phases (95 atoms): 521 s on 8 vCPUs (Intel Xeon)."]}